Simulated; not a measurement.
{"formula": "Cd4Te3Se", "space_group": "Pmm2", "property": "self-trapping of a carrier as a small polaron", "of": {"carrier": "hole"}, "method": {"name": "r²SCAN+rVV10 supercell at one k-point, searched from several distortions in PBEsol, with the carrier's self-interaction avoided by taking its energy from an orbital of the distorted, neutral cell and its forces from a run with a twentieth of it, and corrected for the cell's size", "program": "VASP 6.6.1, with our DFT code for the permittivities, and pydefect 0.10.1 for the correction", "known_error": "In 34 cases in oxides and halides, of which only three were free holes, it agreed with measurement on whether a carrier traps itself."}, "notes": ["Only a few of the crystal's bonds and sites were distorted, so a trap elsewhere isn't ruled out.", "The values leave out spin–orbit coupling.", "The remaining notes are on the crystal's structure and ground state.", "Without spin–orbit coupling, a narrow gap in r²SCAN+rVV10 of a compound of Sb, Te, Hg or Tl can be too wide as well as too narrow.", "With spin–orbit coupling a gap in r²SCAN+rVV10 is usually too narrow, so it needn't be nearer the real one than the gap without."], "caution": "Some of these results are doubtful; see the notes after them.", "values": {"trapping_energy_eV": 0.0}, "structure": {"cell": {"a": 4.538, "b": 9.084, "c": 6.394}, "sites": [["Cd", "1a", 0, 0, 0], ["Cd", "1b", 0, 0.5, 0.0353], ["Cd", "2h", 0.5, 0.2618, 0.5], ["Te", "1c", 0.5, 0, 0.2603], ["Te", "2g", 0, 0.2581, 0.7595], ["Se", "1d", 0.5, 0.5, 0.2581]], "relaxed_in": "r²SCAN+rVV10", "starting_structure": "a calculated one from the Materials Project"}, "ground_state": {"method": "r²SCAN+rVV10", "program": "our DFT code", "energy_above_hull_meV_per_atom": 8, "magnetic_order": "none"}, "notes_on_the_results": {"notes": ["The supercell has 48 atoms, and its images lie 11.1 Å apart. In that cell, at one mean-value k-point, away from Γ, VASP relaxed five starting distortions with PBEsol, and then with r²SCAN+rVV10 the lowest that stayed localised and the likeliest that didn't. In r²SCAN+rVV10, at that k-point, the undistorted cell's highest filled orbital is 69% on Te, 20% on Cd and 11% on Se, counting only what lies within spheres about the atoms.", "No self-trapped hole was found. Held on a pair of Te that were 4.40 Å apart, it costs 0.50 eV more than a free hole at the valence-band top, and is on the verge of spreading out. So the trapping energy is given as 0. A large polaron, wider than the cell, isn't ruled out.", "A starting distortion around a single atom was calculated for Te and Se, and for no other element. The valence-band top is mixed with Cd's 4d levels, which r²SCAN+rVV10 puts too high. That favours a free hole, so a hole that would trap itself may have been missed."]}, "run_times": {"this_property": ["Our DFT code, r²SCAN single point, 2 runs (8 atoms): 12 s (36 k-points) and 19 s (140 k-points) on 4 vCPUs.", "Our DFT code, r²SCAN single point with band energies, 2 runs (8 atoms, 36 k-points): 8 s (bands at 4 k-points) and 22 s (bands at 78 k-points) on 4 vCPUs (AMD EPYC 9R45).", "Our DFT code, r²SCAN DFPT Γ-point phonons, permittivity and Born charges with their ground state (8 atoms, 96 k-points, 350-point k-mesh for the density and further k-points of its own for the field's response): 18 min on 4 vCPUs (Intel Xeon 6975P-C).", "pydefect, finite-size charge corrections, 3 runs: 2 to 3 s each on 4 vCPUs (AMD EPYC), summing to 8 s."]}}